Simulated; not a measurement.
{"formula": "LaAm5N6", "space_group": "C2/m", "property": "Bader charges", "method": {"name": "r²SCAN, with Bader's analysis of the density", "program": "our DFT code", "known_error": "In our tests on over 100 crystals, our DFT code's and VASP's mean charges of an element differed by 0.01 e in the median, and by about 0.3 e at most, in perchlorates, where our DFT code's match a calculation with all the electrons."}, "notes": ["A Bader charge is not an oxidation state: in a salt it's usually smaller, and in an alloy it also counts how the atoms share the space.", "Our own script averages the atoms' charges, and gives any maximum of the density on a bond between two like atoms of a non-metal or metalloid to those atoms.", "Electrons between the atoms, as in an electride, count as an atom's unless the density has a maximum there.", "The values leave out spin–orbit coupling.", "The remaining notes are on the crystal's structure and ground state.", "Nearly all the compounds of Am from which the hull is built are copies of like elements' compounds, so a missing competing phase is likelier than usual.", "A partly filled 5f shell has several states in r²SCAN, and a calculation can end in one that is up to 0.1 eV per atom above the lowest, with another gap and another ranking of the magnetic orders. In our tests, r²SCAN's volumes for metals with moments on americium ran from 4 to 15% too large. In our tests against measurement, r²SCAN bound trivalent americium too weakly, by about 0.8 eV for each Am atom, and tetravalent by 0.4. So it can make americium divalent where it really isn't.", "The ground state's moments on americium are the spins alone, without the orbital moments that spin–orbit coupling brings. In trivalent americium, the usual kind, the orbital moment cancels the spin, so americium may really have no moment.", "DFT can miss strong correlation in the 5f bands of americium, so the real states at the Fermi level may be quite different.", "r²SCAN can give a metal moments that are too large, or that the real one lacks, and can choose the wrong order."], "caution": "The crystal's structure or ground state is in some doubt; see the notes after the results.", "structure": {"cell": {"a": 6.182, "b": 10.71, "c": 6.179, "beta": 109.48}, "sites": [["La", "2a", 0, 0, 0], ["Am", "2d", 0, 0.5, 0.5], ["Am", "4g", 0, 0.3334, 0], ["Am", "4h", 0, 0.1684, 0.5], ["N", "4i", 0.2611, 0, 0.739], ["N", "8j", 0.2402, 0.325, 0.7455]], "relaxed_in": "r²SCAN", "starting_structure": "a guess, made by putting other elements into another crystal's structure, with its cell estimated from like compounds, by learned potentials and a fit to DFT's volumes"}, "values": {"mean_charges_e": {"La": 1.73, "Am": 1.65, "N": -1.66}, "mean_basin_volumes_Å3": {"La": 19.2, "Am": 18.1, "N": 13.8}}, "ground_state": {"method": "r²SCAN", "program": "our DFT code", "energy_above_hull_meV_per_atom": 15, "magnetic_order": "ferromagnetic"}, "notes_on_the_results": {"notes": ["The remaining notes are on the crystal's structure and ground state.", "Spin–orbit coupling takes the ground state's density of states at the Fermi level from 0.79 to 1.07 per eV per atom. So large a change may come from a sharp peak, and is then unreliable."]}, "run_times": {"this_property": ["Our DFT code, r²SCAN single point with Bader charges (12 atoms, 8×8×8 k-mesh, spin-polarised): 2.5 min on 16 vCPUs (Intel Xeon)."]}}